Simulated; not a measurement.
{"formula": "SiSCl", "space_group": "P-1", "property": "relaxed structure and formation energy", "method": {"name": "r²SCAN+rVV10", "program": "dft", "known_error": "On crystals of molecules or chains in our tests, it missed measured formation enthalpies by 0.07 eV per atom and volumes by 3% on average. Its competing phases and elements may have used any of our builds. Put on one zero, their energies agreed within 0.13 meV per atom in nine of ten, but about one magnetic run in fifty ended in another state."}, "notes": ["The hull is built from a list of measured and predicted phases of these elements, in the same method. Most of those were relaxed by a learned potential and then loosely by DFT, which in a few left the potential's cell as it was.", "Our list of phases has no other structure of this formula, so none was compared.", "The gap in r²SCAN+rVV10 is typically 20 to 30% too narrow, by our tests."], "values": {"formation_energy_eV_per_atom": -0.957, "energy_above_hull_meV_per_atom": 45, "cohesive_energy_eV_per_atom": 4.03, "band_gap_eV": 2.73, "gap_is_direct": false, "least_direct_gap_eV": 3.47, "density_g_per_cm3": 2.02, "volume_Å3_per_atom": 26.18, "magnetic_order": "none", "dimensions_of_bonding": 1, "is_polar": false, "nearest_neighbours_Å": {"Si–Cl": 2.04, "Si–S": 2.14}, "neighbours": {"Si": "1 Cl at 2.04 Å, 2 S at 2.14 Å and 1 Si at 2.33 Å [SiClS₂, with angles of 100, 112 and 114°]", "S": "2 Si at 2.14 Å (80° apart)", "Cl": "1 Si at 2.04 Å"}, "lowest_mixture_of_other_formulas": [{"formula": "SiS2", "space_group": "P2_1/c", "share_of_atoms": 0.5, "formation_energy_eV_per_atom": -0.753, "structure_is_from": "the Materials Project"}, {"formula": "SiCl4", "space_group": "P2_1/c", "share_of_atoms": 0.417, "formation_energy_eV_per_atom": -1.5, "structure_is_from": "the Materials Project"}, {"formula": "Si", "share_of_atoms": 0.083}], "energy_above_that_mixture_meV_per_atom": 45}, "structure": {"cell": {"a": 4.53, "b": 6.275, "c": 6.008, "alpha": 74.28, "beta": 82.98, "gamma": 73.12}, "sites": [["Si", "2i", 0.2337, 0.4405, 0.0913], ["S", "2i", 0.3913, 0.725, 0.11], ["Cl", "2i", 0.1658, 0.2301, 0.4075]], "relaxed_in": "r²SCAN+rVV10", "before_relaxation": {"source": "a calculated one from the Alexandria database", "space_group": "P-1", "cell": {"a": 4.577, "b": 6.777, "c": 6.853, "alpha": 75.91, "beta": 84.83, "gamma": 77.54}, "sites": [["Si", "2i", 0.2335, 0.4424, 0.0768], ["S", "2i", 0.4227, 0.6948, 0.1137], ["Cl", "2i", 0.1676, 0.239, 0.3462]]}}, "notes_on_the_results": {"notes": ["DFT reaches this structure both by itself and after a learned potential has taken the relaxation's first steps. No distortion of lower symmetry was looked for, except any that an order of spins or orbitals brings, so the crystal may be unstable against one.", "Through its 2 S and 1 Cl, Si shares an edge with 1 Si.", "The strongest bonds, judged by their lengths, form chains, and the shortest contact between those is Cl–Cl at 3.49 Å.", "The formation energy is relative to diamond Si, orthorhombic S₈ and Cl₂ molecules.", "The SiS₂ in the mixture lies 7 meV per atom below a measured form, which is in space group Ibam (COD 1010272).", "No moments survive from a start with parallel spins.", "The band gap is indirect, from the zone-boundary point k = (0.5, 0.5, 0) to the zone-boundary point k = (0, 0.5, 0). The least direct gap lies at the zone-boundary point k = (0, 0.5, 0). Here k is in the reciprocal axes of the conventional cell."]}, "run_times": {"relaxation_and_ground_state": ["The learned potential PET-MAD, first guess at the structure, which DFT may not use (6 atoms): 14 s on 4 vCPUs (AMD EPYC).", "r²SCAN+rVV10 single point, 2 runs (6 atoms, 60 k-points, spin-polarised): 15 s each on 4 vCPUs (Intel Xeon).", "r²SCAN+rVV10 relaxation, 3 runs (6 atoms): from 7 s (72 k-points, 5 steps) to 14 s (60 k-points, 10 steps) on 16 vCPUs (Intel Xeon), summing to 31 s.", "r²SCAN+rVV10 relaxation, 2 runs (6 atoms): 14 s (45 k-points, 5 steps) and 21 s (36 k-points, 8 steps) on 4 vCPUs (Intel Xeon).", "r²SCAN+rVV10 single point with band energies (6 atoms, 72 k-points, bands at 213 k-points): 7 s on 16 vCPUs (Intel Xeon).", "r²SCAN+rVV10 single point with band energies (6 atoms, 72 k-points, bands at 29 k-points): 10 s on 4 vCPUs (Intel Xeon).", "Together these used 16 vCPU-minutes."]}}